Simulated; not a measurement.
{"formula": "AgMgVO4", "space_group": "Pnma", "property": "point defect", "of": {"defect": "Mo on V's site"}, "method": {"name": "HSE06 supercell at one k-point, with the atoms held where r²SCAN left them after a search in PBEsol, and corrected for its size", "program": "VASP 6.6.1, with our DFT code for the band gap and the permittivities, and pydefect 0.10.1 for the correction", "known_error": "Twenty donors' levels were 0.13 eV from measured ones on average, but the eight deeper than 0.1 eV were 0.3 off and the worst 1.2."}, "notes": ["Charges from +1 to −1 were calculated, in a supercell of 112 atoms whose images lie 11.6 Å apart. There, at one mean-value k-point, away from Γ, VASP relaxed eleven defect structures with PBEsol, and then, with r²SCAN, the best at each charge that the defect held. A relaxation stops, often at its first step in the second functional, once it is predicted to gain under 4 meV more in the first or 8 meV in the second, and that gain is counted. One that runs out of steps may have up to 50 meV left. The size correction (after Kumagai and Oba) uses a static permittivity of 13 to 30 by axis.", "Only the nearest neighbours are listed, so longer bonds may be left out.", "In such a compound of V, HSE06's gap may be too wide as well as too narrow, and the levels' depths err with it.", "The remaining notes are on the crystal's structure and ground state.", "r²SCAN puts Cu's and Ag's filled d levels too high, so such a compound's gap is typically 0.8 to 1.5 eV too narrow, and can close."], "caution": "Some of these results are doubtful; see the notes after them.", "values": {"host_band_gap_eV": 3.82, "stable_charges": [1, 0], "further_charges_may_be_stable": true, "transition_levels": [{"charges": "+1/0", "above_valence_band_eV": 2.89, "below_conduction_band_eV": 0.93}]}, "structure": {"cell": {"a": 9.408, "b": 6.705, "c": 5.315}, "sites": [["Ag", "4c", 0.1507, 0.25, 0.4973], ["Mg", "4a", 0, 0, 0], ["V", "4c", 0.3218, 0.25, 0.023], ["O", "4c", 0.1348, 0.25, 0.0584], ["O", "4c", 0.3841, 0.25, 0.7141], ["O", "8d", 0.1144, 0.5516, 0.6833]], "relaxed_in": "r²SCAN", "starting_structure": "a calculated one from the Materials Project"}, "ground_state": {"method": "r²SCAN", "program": "our DFT code", "energy_above_hull_meV_per_atom": 11, "magnetic_order": "none"}, "notes_on_the_results": {"notes": ["VASP then ran HSE06 on three of the defect's structures and on the perfect cell, with the atoms held. Those are the states that were stable in r²SCAN or might become so, with any other spin that lay lowest in PBEsol but that neither of the two could hold, and the hybrid hasn't tested any other charge. The valence-band top is the perfect cell's highest level, moved by r²SCAN's step from its k-point to the true top, and the gap of 3.8 eV is HSE06's by our DFT code.", "As the Fermi level rises through the gap, the defect's charge goes from +1 to 0. (+1/0) lies 2.89 eV above the valence-band top and 0.93 eV below the conduction-band bottom. No negative state was found to be stable in the gap (though the crossing (0/−1) lies only 0.33 eV inside the conduction band).", "Counting from the valence-band top, the study from r²SCAN's energies, in the same gap, has (+1/0) at 2.96 eV.", "At a charge of +1, it has 4 O at 1.75 to 1.81 Å, where V had 4 O at 1.69 to 1.77 Å. At a charge of 0, with one unpaired electron and 79% of the atoms' spin on one Mo, it has 4 O at 1.81 to 1.87 Å, where V had 4 O at 1.69 to 1.77 Å.", "Where Mo has a partly filled d or f shell, its levels are less sure, since its structures and spins come from semilocal functionals, and a hybrid too can misplace such a shell. At a charge of −1 the extra electrons spread widely from each of the search's usual starting structures that settled in PBEsol, whose conduction band lies too low. A DX centre isn't ruled out."]}, "run_times": {"this_property": ["Our DFT code, r²SCAN single point (28 atoms, 36 k-points): 16 s on 4 vCPUs (AMD EPYC).", "Our DFT code, HSE06 single point with band energies (28 atoms, 32 k-points, bands at 3 k-points): 2.3 min on 16 vCPUs (AMD EPYC).", "Our DFT code, r²SCAN single point with band energies (28 atoms, 64 k-points, bands at 4 k-points): 22 s on 4 vCPUs (AMD EPYC).", "Our DFT code, r²SCAN DFPT Γ-point phonons, permittivity and Born charges with their ground state (28 atoms, 48 k-points, further k-points of its own for the field's response): 2.2 min on 16 vCPUs (AMD EPYC).", "pydefect, finite-size charge corrections, 12 runs: 2 to 3 s each on 4 vCPUs (AMD EPYC), summing to 33 s.", "Its runs, timed or not, include those on the perfect crystal, and the semilocal search for the defect's structures."]}}